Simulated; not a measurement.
{"formula": "ZnGeAs2", "space_group": "I-42d", "property": "point defect", "of": {"defect": "Sb on Ge's site"}, "method": {"name": "HSE06 supercell at one k-point, with the atoms held where r²SCAN left them after a search in PBEsol, and corrected for its size", "program": "VASP 6.6.1, with our DFT code for the band gap and the permittivities, and pydefect 0.10.1 for the correction", "known_error": "Twenty donors' levels were 0.13 eV from measured ones on average, but the eight deeper than 0.1 eV were 0.3 off and the worst 1.2."}, "notes": ["Charges from +1 to −1 were calculated, in a supercell of 48 atoms whose images lie 10.6 Å apart. There, at one k-point, VASP relaxed nine defect structures with PBEsol, and then, with r²SCAN, the best at each charge that the defect held. A relaxation stops, often at its first step in the second functional, once it is predicted to gain under 4 meV more in the first or 8 meV in the second, and that gain is counted. One that runs out of steps may have up to 50 meV left. The size correction (after Kumagai and Oba) uses a static permittivity of 15.0 to 15.5 by axis.", "A DX centre isn't ruled out, since the search has missed that deep state of charge −1 in other such donors. Only the nearest neighbours are listed, so longer bonds may be left out.", "A shallow level's depth isn't the hybrid's own, since the model takes its mass and permittivity from the study in r²SCAN."], "caution": "The crystal's structure or ground state is in some doubt; see the notes after the results.", "structure": {"cell": {"a": 5.672, "c": 11.203}, "sites": [["Zn", "4a", 0, 0, 0], ["Ge", "4b", 0, 0, 0.5], ["As", "8d", 0.2509, 0.25, 0.125]], "relaxed_in": "r²SCAN", "starting_structure": "a measured one from the Crystallography Open Database"}, "values": {"host_band_gap_eV": 1.03, "stable_charges": [1, 0], "further_charges_may_be_stable": true, "transition_levels": [{"charges": "+1/0", "above_valence_band_eV": 1.03, "below_conduction_band_eV": 0.0, "kind": "shallow donor"}]}, "ground_state": {"method": "r²SCAN", "program": "our DFT code", "energy_above_hull_meV_per_atom": 0, "magnetic_order": "none"}, "notes_on_the_results": {"notes": ["VASP then ran HSE06 on three of the defect's structures and on the perfect cell, with the atoms held. Those are the states that were stable in r²SCAN or might become so, and the hybrid hasn't tested any other charge. The valence-band top is the perfect cell's highest level, moved by r²SCAN's step from its k-point to the true top, and the gap of 1.0 eV is HSE06's by our DFT code.", "As the Fermi level rises through the gap, the defect's charge goes from +1 to 0. (+1/0) is shallow: no deeper state of its electron was found, and a hydrogen-like model with a calculated band mass of 0.07 free-electron masses binds it by under 0.01 eV. No negative state was found to be stable in the gap (though the crossing (+1/−1) lies only 0.30 eV inside the conduction band).", "Counting from the valence-band top, the study from r²SCAN's energies, in the same gap, has (+1/0) shallow, under 0.01 eV from its own band's edge by a hydrogen-like model.", "At a charge of +1, it has 4 As at 2.60 Å, where Ge had 4 As at 2.44 Å.", "The remaining notes are on the crystal's structure and ground state.", "Only estimates put some other structures of this formula higher, so one may still be lower. They rest partly on a stored DFT result in our DFT code's r²SCAN+rVV10, shifted by a fit to the scale of our DFT code's r²SCAN, and partly on a structure that a learned potential relaxed, and DFT didn't.", "At its size, the gap in r²SCAN is typically 20 to 40% too narrow, by our tests, and can be under half the real one."]}, "run_times": {"this_property": ["Our DFT code, r²SCAN single point (8 atoms, 75 k-points): 9 s on 4 vCPUs (AMD EPYC).", "Our DFT code, HSE06 single point with band energies (8 atoms, 75 k-points, bands at 2 k-points): 41 s on 16 vCPUs (AMD EPYC).", "Our DFT code, r²SCAN single point with band energies (8 atoms, 5×5×5 k-mesh, bands at 4 k-points): 22 s on 4 vCPUs (AMD EPYC).", "Our DFT code, r²SCAN DFPT Γ-point phonons, permittivity and Born charges with their ground state (8 atoms, 200 k-points, 4,320-point k-mesh for the field's response in a reduced basis): 29 min on 32 vCPUs (Intel Xeon).", "pydefect, finite-size charge corrections, 14 runs: 2 to 3 s each on 4 vCPUs (AMD EPYC), summing to 36 s.", "Its runs, timed or not, include those on the perfect crystal, and the semilocal search for the defect's structures."]}}